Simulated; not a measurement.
{"formula": "InBr3", "space_group": "R-3", "property": "point defect", "of": {"defect": "interstitial In"}, "method": {"name": "r²SCAN+rVV10 supercell at one k-point, searched from several starting structures in PBEsol, corrected for its size, and set against HSE06's band edges", "program": "VASP 6.6.1, with our DFT code for the band edges and the permittivity, and pydefect 0.10.1 for the correction"}, "notes": ["Charges from +3 to −1 were calculated, in a supercell of 48 atoms whose images lie 12.0 Å apart. There, at one mean-value k-point, away from Γ, VASP relaxed 15 defect structures with PBEsol, and then, with r²SCAN+rVV10, the best at each charge that the defect held. A relaxation stops, often at its first step in the second functional, once it is predicted to gain under 4 meV more in the first or 8 meV in the second, and that gain is counted. One that runs out of steps may have up to 50 meV left. The size correction (after Kumagai and Oba) uses a static permittivity of 4.3 to 8.5 by axis.", "The remaining notes are on the crystal's structure and ground state.", "The gap of a halide in r²SCAN+rVV10 is typically 25 to 35% too narrow, by our tests."], "caution": "Some of these results are doubtful; see the notes after them.", "values": {"host_band_gap_eV": 3.81, "stable_charges": [3, 2, 1, -1], "further_charges_may_be_stable": true, "transition_levels": [{"charges": "+3/+2", "above_valence_band_eV": 1.74, "below_conduction_band_eV": 2.06}, {"charges": "+2/+1", "above_valence_band_eV": 1.84, "below_conduction_band_eV": 1.97}, {"charges": "+1/-1", "above_valence_band_eV": 3.19, "below_conduction_band_eV": 0.61}], "formation_energy_with_fermi_level_at_valence_band_top_eV": {"+3": -5.1, "+2": -3.36, "+1": -1.52, "0": 1.71, "-1": 4.87}, "formation_energy_with_fermi_level_in_mid_gap_eV": 0.39, "growth_for_these_energies": {"favours_the_defect": "most", "chemical_potentials_from_elements_at_0_K_eV": {"In": -0.23}, "in_equilibrium_with": ["solid In₇Br₉ from the Materials Project"]}, "opposite_growth": {"chemical_potentials_from_elements_at_0_K_eV": {"In": -0.79}, "in_equilibrium_with": ["Br₂ gas at 1000 K and 1 bar"], "adds_to_formation_energy_eV": 0.56}, "unpaired_electrons": {"+3": 0, "+2": 1, "+1": 0, "-1": 0}, "capture_of_a_carrier": {"charge_before": 2, "captures": "electron", "zero_phonon_line_eV": 1.96, "relaxation_energy_eV": 0.8, "mean_phonon_energy_meV": null, "huang_rhys_factor": null, "classical_barrier_to_nonradiative_capture_eV": null, "emission_peak_if_radiative_eV": 1.17, "emission_width_at_300_K_eV": 0.48}}, "structure": {"cell": {"a": 6.721, "c": 18.9}, "sites": [["In", "6c", 0, 0, 0.1662], ["Br", "18f", 0.0011, 0.3467, 0.418]], "relaxed_in": "r²SCAN+rVV10", "starting_structure": "a calculated one from the Open Quantum Materials Database"}, "ground_state": {"method": "r²SCAN+rVV10", "program": "our DFT code", "energy_above_hull_meV_per_atom": 0, "magnetic_order": "none"}, "notes_on_the_results": {"notes": ["Aligned by the mean electrostatic potential, HSE06's valence-band top lies 0.45 eV below r²SCAN+rVV10's, and its conduction-band bottom 0.19 eV above r²SCAN+rVV10's, whose gap is 3.17 eV with the supercell's settings. Unless it is said below, a deep level stays put while those edges move, so its depth changes by that edge's shift.", "The level (+1/−1) takes more than one electron at once, but there the charge 0 lies 0.03 eV higher, so near that a negative U isn't shown.", "At a charge of +3, it has 6 Br at 2.72 Å. At a charge of +2, with one unpaired electron and 48% of the atoms' spin on one In, it has 6 Br at 2.89 Å. At a charge of +1, it has 6 Br at 2.94 to 3.10 Å. At a charge of −1, it has 1 In at 3.01 Å and 6 Br at 3.02 to 3.18 Å.", "From its element at 0 K, whatever else that would form, it costs 0.23 eV less.", "At a charge of +2 the defect can capture an electron from the conduction-band bottom, which frees 1.96 eV. The atoms then rearrange, by 31.7 amu^½ Å in mass-weighted distance, and give 0.80 eV to phonons, so the emission peaks at 1.17 eV. Of that relaxation, 0.16 eV is the correction for the cell's size, mostly for the ions' polarisation beyond it. The motion and its forces are only those within the cell. An atom moves by 1.5 Å or more, so that distance is too long if a like site lies nearer. By the forces that set off that motion, the phonons' mean energy is 15 meV, and so the Huang–Rhys factor is 54. That makes the band 0.26 eV wide at half its height in the cold, and 0.48 eV at 300 K. The two states' parabolas cross 0.43 eV up, which is the classical barrier to capture without light. Any error in HSE06's gap passes into these energies. One pair of parabolas doesn't describe so long a move, so the phonons' energy, the Huang–Rhys factor and the barrier can't be trusted. The electron is taken from its band's edge, though by this method it first traps itself in this crystal, by 0.37 eV, which would lower the zero-phonon line by as much. In our tests in GaN, this method's emission peaks were 0.15 to 0.9 eV too low.", "Br₂ is taken as no richer than at 1000 K and 1 bar, and all else is at 0 K. With the Fermi level less than 1.70 eV above the valence-band top its energy is below zero, so it would form until it had pushed the Fermi level back.", "The size correction reaches 2.6 eV, so the energy at a charge of +3 is less sure. The charge +2 is stable by only 0.05 eV, which is within this method's error, so it may not be stable at all. Each charge's spin was chosen at a k-point that splits degenerate levels, and in PBEsol unless another came close there, so a higher one may be the true one. Only the nearest neighbours are listed, so longer bonds may be left out. HSE06 often makes so wide a gap too narrow, by a few tenths of an eV or, in the widest, by over 2 eV, so levels may lie further from one edge or both than is given, and one just inside the true gap may be missed. The edges' error also passes into the formation energies of charged states, and of those with a shallow or localised carrier."], "on_the_method": {"known_error": "This sort of defect wasn't checked systematically, but donors' levels deeper than 0.1 eV were 0.4 eV from measured ones on average, and anion vacancies' 0.6 eV; formation energies were 0.5 eV off for Schottky and Frenkel pairs, nearly all in halides, and a like calculation of neutral oxygen vacancies was 0.8 eV off."}}, "run_times": {"this_property": ["Our DFT code, r²SCAN single point, 2 runs (8 atoms): 6 s (50 k-points) and 9 s (196 k-points) on 4 vCPUs (Intel Xeon).", "Our DFT code, r²SCAN single point with band energies, 4 runs (8 atoms): from 6 s (50 k-points, bands at 18 k-points) to 8 s (50 k-points, bands at 41 k-points) on 4 vCPUs (Intel Xeon), summing to 27 s.", "Our DFT code, HSE06 single point with band energies (8 atoms, 25 k-points, bands at 5 k-points): 52 s on 16 vCPUs (Intel Xeon).", "Our DFT code, r²SCAN DFPT Γ-point phonons, permittivity and Born charges with their ground state (8 atoms, 50 k-points, further k-points of its own for the field's response): 34 s on 16 vCPUs (Intel Xeon).", "pydefect, finite-size charge corrections, 19 runs: 2 to 3 s each on 4 vCPUs (AMD EPYC), summing to 44 s.", "Its runs, timed or not, include those on the perfect crystal, and any on an element, but not those behind its hull of competing phases."]}}